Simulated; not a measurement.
{"formula": "Sc4Ni2Cu", "space_group": "R-3m", "property": "electric field gradients and quadrupole couplings", "method": {"name": "r²SCAN", "program": "our DFT code", "known_error": "In our tests on 74 crystals, 83 quadrupole couplings of various elements lay typically 10% from the measured ones, and within 25% four times in five, though small ones can be far off."}, "notes": ["The gradients are for atoms at rest. Vzz is the tensor's principal value of largest size. A coupling is the size of eQVzz/h, for the isotope's tabulated quadrupole moment Q (Stone, IAEA, INDC(NDS)-0833, 2021). A site's number counts its element's sites in the structure's order.", "The gradient at Ni is less sure than the known error says. In our repeats of gradients over 0.3 × 10²¹ V/m² that passed our other checks, our DFT code's and VASP's sizes differed by over a quarter at 17 of 48 sites of Ni and 12 of 44 of Ir, against 4% of all others."], "caution": "Some of these results are doubtful; see the notes after them.", "values": {"sites": {"Sc1": {"Vzz_1e21_V_per_m2": -2.99, "asymmetry": 0.0, "isotope": "45Sc", "quadrupole_coupling_size_MHz": 15.9, "highest_NQR_line_MHz": 3.4}, "Sc2": {"Vzz_1e21_V_per_m2": 2.8, "asymmetry": 0.0, "isotope": "45Sc", "quadrupole_coupling_size_MHz": 14.9, "highest_NQR_line_MHz": 3.19}, "Ni": {"Vzz_1e21_V_per_m2": 0.98, "asymmetry": 0.0, "isotope": "61Ni", "quadrupole_coupling_size_MHz": 3.83, "highest_NQR_line_MHz": 1.92}, "Cu": {"Vzz_1e21_V_per_m2": 0.2, "asymmetry": 0.0, "Vzz_axis": "along c (towards a neighbouring Sc)", "isotope": "63Cu", "quadrupole_coupling_size_MHz": 1.04, "highest_NQR_line_MHz": 0.522}}}, "structure": {"cell": {"a": 4.478, "c": 21.468}, "sites": [["Sc", "6c", 0, 0, 0.1284], ["Sc", "6c", 0, 0, 0.3794], ["Ni", "6c", 0, 0, 0.2539], ["Cu", "3a", 0, 0, 0]], "relaxed_in": "r²SCAN", "starting_structure": "a calculated one from the Alexandria database"}, "ground_state": {"method": "r²SCAN", "program": "our DFT code", "energy_above_hull_meV_per_atom": 61, "magnetic_order": "none"}, "notes_on_the_results": {"notes": ["At Cu, a coarser mesh of k-points changes the gradient by 12%.", "By Löwdin's projections, Cu's d orbitals hold 9.67 electrons, and dxy + dx²−y² − (dxz + dyz)/2 − dz² is 0.00, with z along the axis of Vzz. These counts move charge from anions to cations, so they compare only between sites with like neighbours, and to about 0.03 electron. A positive imbalance makes Vzz more positive, but uneven p orbitals, which aren't counted, often outweigh it.", "At Sc1, Sc2 and Ni, a coarser mesh of k-points may change the gradient by up to a quarter, or by 0.04 × 10²¹ V/m² where it is small."]}, "run_times": {"this_property": ["Our DFT code, r²SCAN single point with electric field gradients (7 atoms, 4,000 k-points): 14 s on 16 vCPUs (AMD EPYC).", "Our DFT code, r²SCAN single point with electric field gradients (7 atoms, 1,568 k-points): 26 s on 4 vCPUs (AMD EPYC).", "Our DFT code, r²SCAN single point (7 atoms, 864 k-points): 25 s on 4 vCPUs (AMD EPYC).", "Together these used 7.1 vCPU-minutes."]}}